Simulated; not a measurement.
{"formula": "V6SnP", "space_group": "Pm-3", "property": "Mössbauer parameters", "of": {"nucleus": "119Sn"}, "method": {"name": "r²SCAN", "program": "dft", "known_error": "In our tests its isomer shifts missed 27 measured ones by 0.12 mm/s on average, and its splittings were typically a quarter off, and too large for tin(II)."}, "notes": ["The parameters are for atoms at rest. Velocities are for the γ ray of 23.87 keV.", "The isomer shift is against CaSnO₃ or SnO₂, from the density at the nucleus by a straight line that is fitted to the measured shifts of 27 sites. How well it ranks similar crystals hasn't been tested.", "The values leave out spin–orbit coupling."], "values": {"sites": {"Sn": {"isomer_shift_mm_per_s": 1.45, "quadrupole_splitting_mm_per_s": 0}}}, "structure": {"cell": {"a": 4.777}, "sites": [["V", "6f", 0.2652, 0, 0.5], ["Sn", "1a", 0, 0, 0], ["P", "1b", 0.5, 0.5, 0.5]], "relaxed_in": "r²SCAN", "starting_structure": "a guess, made by putting other elements into a known structure and scaling its cell"}, "ground_state": {"method": "r²SCAN", "program": "dft", "energy_above_hull_meV_per_atom": 82, "magnetic_order": "none"}, "notes_on_the_results": {"notes": ["By Löwdin's projections, Sn's valence shell holds 1.29 s and 3.40 p electrons. These counts move charge from anions to cations, so they compare only between sites with like neighbours, and to about 0.03 electron. In a few test crystals an s electron was worth about +3.6 mm/s of shift, and a p electron −0.4."]}, "run_times": {"this_property": ["r²SCAN single point with electric field gradients (8 atoms, 3,456 k-points): 9 s on 16 vCPUs (AMD EPYC).", "r²SCAN single point with electric field gradients (8 atoms, 13×13×13 k-mesh): 14 s on 4 vCPUs (AMD EPYC).", "r²SCAN single point (8 atoms, 864 k-points): 11 s on 4 vCPUs (AMD EPYC).", "Together these used 4.1 vCPU-minutes."]}}